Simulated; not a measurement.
{"formula": "C30H34O2", "space_group": "P-1", "property": "refractive index and optical absorption", "method": {"name": "r²SCAN+rVV10 by independent particles, moved to HSE06's gap, without excitons, local fields, phonons or spin–orbit coupling", "program": "dft", "known_error": "In our tests on three crystals of molecules or rare-gas atoms the refractive index was 6 to 9% too high, partly because their relaxed cells are denser than the measured ones."}, "notes": ["Local fields, which are strong in a molecule or a molecular ion, would lower the index most along its bonds, and can halve the birefringence, though they hardly changed a carbonate's.", "The onsets rest on HSE06's gap, which is too narrow in such crystals, and leave out excitons, which lower a real edge and so take back much of that error, or reverse it. In our two tests, that gap lay 0.3 and 0.4 eV above the measured edge of absorption.", "Coordinates of k are in the reciprocal axes of the conventional cell.", "The remaining notes are on the crystal's structure and ground state.", "In a crystal of molecules, the gap in r²SCAN+rVV10 was typically 35 to 45% narrower than by G₀W₀ in our tests."], "structure": {"cell": {"a": 8.34, "b": 8.383, "c": 8.751, "alpha": 69.19, "beta": 85.93, "gamma": 76.72}, "sites": [["C", "2i", 0.0018, 0.2034, 0.0767], ["C", "2i", 0.0425, 0.8632, 0.4368], ["C", "2i", 0.083, 0.7189, 0.3675], ["C", "2i", 0.0979, 0.1249, 0.4662], ["C", "2i", 0.1382, 0.9889, 0.403], ["C", "2i", 0.1752, 0.23, 0.0476], ["C", "2i", 0.2028, 0.3666, 0.9082], ["C", "2i", 0.2038, 0.2565, 0.4329], ["C", "2i", 0.2914, 0.9744, 0.3027], ["C", "2i", 0.3106, 0.1204, 0.1497], ["C", "2i", 0.3591, 0.3999, 0.8657], ["C", "2i", 0.387, 0.5417, 0.7116], ["C", "2i", 0.3799, 0.9519, 0.7878], ["C", "2i", 0.4704, 0.1527, 0.1084], ["C", "2i", 0.4903, 0.2921, 0.9688], ["H", "2i", 0.0042, 0.9321, 0.8993], ["H", "2i", 0.0172, 0.271, 0.712], ["H", "2i", 0.0538, 0.7635, 0.8187], ["H", "2i", 0.0751, 0.7134, 0.0303], ["H", "2i", 0.097, 0.5916, 0.4653], ["H", "2i", 0.0983, 0.4497, 0.8298], ["H", "2i", 0.1968, 0.7186, 0.2988], ["H", "2i", 0.1552, 0.3758, 0.3299], ["H", "2i", 0.2107, 0.2947, 0.5386], ["H", "2i", 0.2793, 0.6494, 0.6733], ["H", "2i", 0.2792, 0.8842, 0.827], ["H", "2i", 0.3298, 0.2062, 0.4033], ["H", "2i", 0.342, 0.0819, 0.7964], ["H", "2i", 0.3872, 0.6823, 0.0603], ["H", "2i", 0.4023, 0.9713, 0.6587], ["H", "2i", 0.4155, 0.4895, 0.6122], ["H", "2i", 0.4914, 0.5946, 0.724], ["O", "2i", 0.4012, 0.8429, 0.3542]], "relaxed_in": "r²SCAN+rVV10", "starting_structure": "a measured one from the Crystallography Open Database"}, "values": {"refractive_index_at_long_wavelengths": 1.76, "electronic_permittivity": 3.09, "refractive_index_at_589_nm": 1.8, "refractive_index_at_589_nm_by_polarisation": {"at 29° from c": 1.65, "at 36° from a": 1.83, "at 56° from b": 1.93}, "birefringence_at_long_wavelengths": 0.234, "birefringence_at_589_nm": 0.273, "abbe_number": 21, "onset_of_direct_absorption_at_1_per_μm_eV": 4.07, "onset_above_band_gap_eV": 0.06, "onset_of_direct_absorption_at_10_per_μm_eV": 4.1, "direct_absorption_at_589_nm_per_μm": 0, "efficiency_of_an_ideal_solar_cell_0.5_μm_thick_by_direct_absorption_percent": 0.0}, "ground_state": {"method": "r²SCAN+rVV10", "program": "dft", "energy_above_hull_meV_per_atom": 123, "magnetic_order": "none"}, "notes_on_the_results": {"notes": ["Every transition is moved up by 1.03 eV, which makes the least direct gap 4.07 eV, as in HSE06. The band gap in HSE06 is 4.01 eV, and without phonons nothing is absorbed between the two.", "The transition across r²SCAN+rVV10's least direct gap, at a point near k = (0.01, 0.33, 0.41), is weak: its Kane energy 2|p|²/m is 0.15 eV, as a mean over polarisations. The first transition at that point whose mean Kane energy is 1 eV or more lies 0.71 eV higher. But absorption is strong just above that gap, so the transition across the least direct gap doesn't describe the edge.", "Some polarisation reaches 1 per μm at 4.07 eV, and at 4.32 eV all of them do, a spread of 0.25 eV. The first polarisation lies at 29° from a and the last at 47° from c, 36° apart. In between, the strongest absorption falls back to 0.21 per μm, at 4.23 eV.", "Up to 11 eV, the mean ε₂, smoothed by 0.1 eV, has peaks of 3.3 at 4.8 eV, 4.4 at 6.0 eV, 1.2 at 7.2 eV and 0.82 at 8.5 eV.", "The remaining notes are on the crystal's structure and ground state.", "Its volume ends 8% smaller than in the measured structure from which it began. The calculation leaves out thermal and zero-point expansion."]}, "run_times": {"this_property": ["HSE06 single point with band energies (66 atoms, 12 k-points, bands at 8 k-points): 32 s on 16 vCPUs (AMD EPYC).", "r²SCAN+rVV10 single point with independent-particle optics (66 atoms, 36 k-points, 228 bands, k·p interpolation between the k-points): 41 s on 16 vCPUs (AMD EPYC).", "r²SCAN+rVV10 single point with independent-particle optics (66 atoms, 36 k-points, 1 k-point for the optics, 89 empty bands): 24 s on 16 vCPUs (AMD EPYC).", "Together these used 26 vCPU-minutes."]}}